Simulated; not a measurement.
{"title": "On bare hexagonal La₂O₃(0001), Hacac hands one acac to one La atom, while the rest of it bonds to an O atom", "sort": "barrier of a ligand's transfer to an oxide", "process": "A model of a step in thermal atomic layer etching. Materials and reagents are varied systematically, so this pair needn't be a known or workable etch.", "equation": "O* + Hacac → O–H* + acac*", "notation": "A star marks what is bound to the surface. Each gas is the one written molecule, though some would condense or form dimers, as those of Al and Ga do strongly. acac is acetylacetonate.", "surface": "bare hexagonal La₂O₃(0001). The reacting atom is one of the top La atoms, chosen for its low coordination. It starts with 6 O as neighbours. Only paths that hand the ligand to that atom were searched.", "series": [{"series": "On oxides, Hacac hands one acac to a metal atom, while the rest of it bonds to an O atom", "what_changes": "the surface", "here": "bare hexagonal La₂O₃(0001)"}, {"series": "On bare hexagonal La₂O₃(0001), HL hands one L to one La atom, while the rest of it bonds to an O atom", "what_changes": "the ligand L", "here": "acac"}], "method": {"slab": "The slab was cut from the bulk crystal, with 2 layers of five planes, of which the lowest is held. Its back is bare and relaxed. For this record DFT relaxed all but the 45 held atoms of the slab's 90 (La₃₆O₅₄), in a periodic cell of 11.79 by 11.79 Å at 120° (1.20 nm²) that is 27.5 Å high.", "dft": "Plane-wave PAW DFT, with a cutoff of 540 eV (around which the plane waves fade out), a 2×2 mesh of k-points shifted from Γ by 0.5 and 0.5 of a step, Gaussian smearing of 0.02 eV and a dipole correction. Each gas is one molecule in a box, at the same cutoff. Structures were converged on r²SCAN+rVV10's own forces, to 0.03 eV/Å unless a doubt says otherwise, by our optimiser, in which a learned potential only chooses the next point. Each energy is then a single point with a search for lower electronic states, magnetic ones included. The values in HSE06-D3(BJ), rev-vdW-DF2, RPBE and ωB97M-V are such single points on r²SCAN+rVV10's structures, and not those methods' own minima or saddles. RPBE has no dispersion term, so can put a state that dispersion binds, as it does a large adsorbed molecule, far too high.", "search": "Paths were searched with the potential PET-MAD (PET-MAD-S 1.6, learned from r²SCAN without spin), with D3(BJ) added. From 16 choices of reacting atoms it relaxed 224 poses with the bonds half made, tried to climb from 32 of them to saddles, and drove the bonds from 20 other starts, and found 17 paths, repeats included. The choices were of these sorts: H goes to a bridging O of the same La atom; H goes to a bridging O that isn't bonded to that La atom. 2 of the lowest paths were then tried in the DFT run that was kept. Each saddle has a negative curvature in DFT, and was followed down on both sides. A lower path, or another reaction altogether, may exist. Any barrier between the gas and the path's start wasn't searched for in DFT.", "zero_point_terms": "They are harmonic, from the vibrations of 14 atoms at and around the reacting bonds, with all the others held. None is given for a value whose free molecule isn't wholly among those atoms.", "warnings": "The optimiser's points go through the program's interface for dynamics, which can warn of a trajectory's energy whenever the search jumps to an unrelated structure. A real change of electronic state at a given structure shows against its single point, and is then listed as a doubt."}, "known_errors": ["This sort of step hasn't been checked against measurements on surfaces.", "A search with twice the effort and another seed led DFT to a highest saddle or a product over 0.1 eV lower in 8 of 28 repeated cases (by up to 1.19 eV), and to another sort of outcome in 3. On bare oxides alone, it found a lower one in 4 of 7. A finer k-mesh changed 14 cases' energies by 0.003 eV on average (0.4% of their mean size), and by at most 0.01.", "Molecules and crystals passed our check of the changes between like cases, against measured or tabulated enthalpies, which include the vibrations that these energies lack. r²SCAN+rVV10's mean errors, with their shares of the enthalpies' mean size, were 0.17 eV (5%) for 19 sublimations of halides, 0.10 eV (9%) for 13 gaseous dimers and adducts, 0.31 eV (33%) for 9 gas reactions that each exchange two to four F for Cl (half of it from InF₃ alone) and 0.33 eV (35%) for 4 reactions that form gaseous acetylacetonates. In the first two groups its values mostly lie above the enthalpies. On r²SCAN+rVV10's structures the four shares were 4, 8, 50 and 52% in HSE06-D3(BJ); 11, 10, 39 and 46% in rev-vdW-DF2; 43, 42, 41 and 53% in RPBE; 4, 5, 35 and 24% in ωB97M-V.", "Energies are electronic ones, extrapolated to no smearing, with no zero-point, thermal or entropy terms and no spin–orbit coupling. They hold for this slab and coverage, and the slab's size wasn't varied for this case."], "reacting_bonds": {"site_and_mechanism": "H goes to a bridging O of the same La atom", "bonds_to_form": ["O92–La78", "H91–O90"], "bonds_to_break": ["H91–O98"], "bonds_free_to_break_or_stay": ["O90–La78"]}, "outcome": "One saddle was found on the path.", "values": [{"quantity": "barrier", "definition": "The energy of the saddle less that of the path's start.", "eV": {"r²SCAN+rVV10": 0.04, "HSE06-D3(BJ)": 0.01, "rev-vdW-DF2": 0.05, "RPBE": 0.05, "ωB97M-V": 0.02}, "agreement": "The slab's 4 methods with dispersion span 0.04 eV.", "zero_point_term_to_add_eV": {"r²SCAN+rVV10": -0.03}}, {"quantity": "saddle's energy from the gas", "definition": "The energy of the saddle less that of the reactants apart. It's negative where the saddle lies below the gas's level.", "eV": {"r²SCAN+rVV10": -1.05, "HSE06-D3(BJ)": -1.19, "rev-vdW-DF2": -0.84, "RPBE": 0.22, "ωB97M-V": -1.15}, "agreement": "The slab's 4 methods with dispersion agree on the sign, and span 0.35 eV, or 33% of r²SCAN+rVV10's value. RPBE, without dispersion, has the opposite sign to r²SCAN+rVV10."}, {"quantity": "reverse barrier", "definition": "The energy of the saddle less that of the path's end.", "eV": {"r²SCAN+rVV10": 0.8, "HSE06-D3(BJ)": 0.86, "rev-vdW-DF2": 0.64, "RPBE": 0.35, "ωB97M-V": 0.83}, "agreement": "The slab's 4 methods with dispersion span 0.22 eV, or 27% of r²SCAN+rVV10's value.", "zero_point_term_to_add_eV": {"r²SCAN+rVV10": -0.03}}, {"quantity": "largest rise", "definition": "Each method's own largest rise from one state to a later one, between the reactants and the products, among the states that it calculated. In r²SCAN+rVV10 it's from the path's start to the saddle.", "eV": {"r²SCAN+rVV10": 0.04, "HSE06-D3(BJ)": 0.01, "rev-vdW-DF2": 0.05, "RPBE": 0.22, "ωB97M-V": 0.02}, "agreement": "The slab's 4 methods with dispersion span 0.04 eV.", "zero_point_term_to_add_eV": {"r²SCAN+rVV10": -0.03}}, {"quantity": "adsorption energy", "definition": "The energy of the path's start less that of the reactants apart. It's negative where the gas binds, before it reacts. Only places near the reacting sites were searched.", "eV": {"r²SCAN+rVV10": -1.09, "HSE06-D3(BJ)": -1.2, "rev-vdW-DF2": -0.89, "RPBE": 0.18, "ωB97M-V": -1.18}, "agreement": "The slab's 4 methods with dispersion agree on the sign, and span 0.31 eV, or 28% of r²SCAN+rVV10's value. RPBE, without dispersion, has the opposite sign to r²SCAN+rVV10."}, {"quantity": "reaction energy", "definition": "The energy of the path's end less that of the reactants apart. It's negative where the step releases energy. The product is the minimum in which this path ends, and may not be the lowest.", "eV": {"r²SCAN+rVV10": -1.85, "HSE06-D3(BJ)": -2.05, "rev-vdW-DF2": -1.49, "RPBE": -0.13, "ωB97M-V": -1.98}, "agreement": "The slab's 4 methods with dispersion agree on the sign, and span 0.56 eV, or 30% of r²SCAN+rVV10's value. RPBE, without dispersion, has the same sign as r²SCAN+rVV10."}, {"quantity": "reaction energy once the surface has settled", "definition": "The same equation's energy, with the surface after in the lowest form that a separate search found for the ligand on that atom. It was relaxed by DFT, at a cutoff of 570 eV throughout, and no path to it was calculated. This record's doubts don't cover that form. The surface's own O may have changed sites or bonds in it.", "eV": {"r²SCAN+rVV10": -1.94, "rev-vdW-DF2": -1.58, "RPBE": -0.34, "HSE06-D3(BJ)": -2.06, "ωB97M-V": -2.03}, "agreement": "The slab's 4 methods with dispersion agree on the sign, and span 0.48 eV, or 25% of r²SCAN+rVV10's value. RPBE, without dispersion, has the same sign as r²SCAN+rVV10."}], "notes": ["In the potential, 14 of the 17 paths that were found reached the product with no saddle.", "DFT's first path began at +0.39 eV from the reactants apart in r²SCAN+rVV10, had no saddle, and left the barrier unknown. It then tried the proposed paths that have saddles. This record gives the second path. The first's reaction energy is -1.86 eV.", "No rate is given, since the barrier or the vibrations that were calculated don't support one."], "states": {"about": "All of these are r²SCAN+rVV10's, unless a key names another method. An atom's number is its place in the cell, and a bonded neighbour is any atom within about 1.3 times the sum of the covalent radii, which at a saddle can be a mere contact. Energies count from the surface before the step, with any arriving gas far away. An imaginary wavenumber is from DFT's curvature along a direction that the optimiser's model gave, so its size is a lower limit. Stiff vibrations are the harmonic ones above 1300 cm⁻¹, of the atoms around the reacting bonds alone. A slab's gap and edges are those of the whole thin slab at its k-points, surface states and underside included, so they aren't the material's own. Those points omit Γ, so they can overstate even the slab's gap, and serve only to compare states. Where a molecule has no bound empty level, its LUMO is a state of its box. The dipole is the whole cell's, and is positive where its positive end is on top.", "in_order": [{"state": "the surface before the step", "is": "a minimum", "lengths_Å": {"O90–La78": 2.35}, "bonded_neighbours_Å": {"La78": "O87 2.35, O90 2.35, O86 2.35, O69 2.72, O70 2.72, O72 2.72", "O90": "La79 2.35, La78 2.35, La81 2.35"}, "bader_charges_e": {"La78": 2.09, "O90": -1.38}, "gap_eV": {"r²SCAN+rVV10": 4.45, "HSE06-D3(BJ)": 5.39}, "band_edges_from_the_vacuum_eV": {"r²SCAN+rVV10": {"highest_filled": -5.74, "lowest_empty": -1.29}, "HSE06-D3(BJ)": {"highest_filled": -6.37, "lowest_empty": -0.98}}, "dipole_e_Å": 0.01}, {"state": "the arriving gas", "is": "a molecule of C₅H₈O₂", "lengths_Å": {"H91–O98": 1.03}, "stiff_vibrations_per_cm": [1336, 1555, 1634, 2607], "bonded_neighbours_Å": {"H91": "O98 1.03", "O92": "C93 1.25", "O98": "H91 1.03, C96 1.31"}, "bader_charges_e": {"H91": 0.64, "O92": -1.2, "O98": -1.2}, "homo_lumo_gap_eV": {"r²SCAN+rVV10": 4.08, "HSE06-D3(BJ)": 4.96}}, {"state": "the path's start", "is": "a minimum", "energy_eV": -1.09, "lengths_Å": {"O92–La78": 2.65, "H91–O90": 2.31, "H91–O98": 1.01, "O90–La78": 2.35}, "stiff_vibrations_per_cm": [1317, 1477, 1566, 2946], "bonded_neighbours_Å": {"La78": "O86 2.34, O90 2.35, O87 2.37, O92 2.65, O72 2.77, O69 2.77, O70 2.81", "O90": "La81 2.32, La79 2.35, La78 2.35", "H91": "O98 1.01", "O92": "C93 1.26, La78 2.65", "O98": "H91 1.01, C96 1.33, La79 2.92"}, "bader_charges_e": {"La78": 2.11, "O90": -1.36, "H91": 0.65, "O92": -1.24, "O98": -1.22, "sum over the atoms from the gas": -0.02}, "gap_eV": {"r²SCAN+rVV10": 2.72, "HSE06-D3(BJ)": 3.73}, "dipole_e_Å": 0.47, "other_bonds_since_the_reactants": "La79–O98 formed"}, {"state": "the saddle", "is": "a saddle", "energy_eV": -1.05, "lengths_Å": {"O92–La78": 2.55, "H91–O90": 1.72, "H91–O98": 1.02, "O90–La78": 2.38}, "angles_deg": {"O90–La78–O92": 73, "O98–H91–O90": 137, "La78–O90–H91": 97}, "imaginary_wavenumber_per_cm": 84, "stiff_vibrations_per_cm": [1316, 1380, 1605, 2848], "bonded_neighbours_Å": {"La78": "O86 2.34, O87 2.37, O90 2.38, O92 2.55, O72 2.74, O69 2.80, O70 2.80", "O90": "La81 2.35, La78 2.38, La79 2.40", "H91": "O98 1.02", "O92": "C93 1.24, La78 2.55", "O98": "H91 1.02, C96 1.32, La79 2.85"}, "bader_charges_e": {"La78": 2.11, "O90": -1.37, "H91": 0.66, "O92": -1.25, "O98": -1.24, "sum over the atoms from the gas": -0.05}, "gap_eV": {"r²SCAN+rVV10": 3.02, "HSE06-D3(BJ)": 4.03}, "dipole_e_Å": 0.33, "other_bonds_since_the_reactants": "La79–O98 formed"}, {"state": "the path's end", "is": "a minimum", "energy_eV": -1.85, "lengths_Å": {"O92–La78": 2.5, "H91–O90": 0.97, "H91–O98": 2.13, "O90–La78": 2.55}, "stiff_vibrations_per_cm": [1473, 1584, 3655], "bonded_neighbours_Å": {"La78": "O86 2.31, O87 2.35, O92 2.50, O90 2.55, O70 2.65, O72 2.67, O69 2.83", "O90": "H91 0.97, La81 2.42, La78 2.55, La79 2.56", "H91": "O90 0.97", "O92": "C93 1.26, La78 2.50", "O98": "C96 1.26, La79 2.52"}, "bader_charges_e": {"La78": 2.13, "O90": -1.35, "H91": 0.61, "O92": -1.27, "O98": -1.27, "sum over the atoms from the gas": -0.2}, "gap_eV": {"r²SCAN+rVV10": 3.61, "HSE06-D3(BJ)": 4.64}, "dipole_e_Å": 0.06, "other_bonds_since_the_reactants": "La60–O87, La76–C95 and La79–O98 formed"}]}, "structures": {"about": "Positions in Å of the reacting groups and the atoms that hold them, with the vacuum along +z. The minima and saddles are r²SCAN+rVV10's. The slab is periodic in its plane, so two bonded atoms may be printed a cell apart.", "the path's start": "O69 -0.02 6.77 14.16; O70 1.96 10.24 14.15; O72 3.93 6.76 14.15; La76 -0.01 11.36 15.65; La78 1.96 7.91 15.72; La79 3.93 11.35 15.70; La81 5.92 7.92 15.65; O86 1.95 5.64 16.26; O87 -0.04 9.08 16.20; O90 3.96 9.06 16.19; H91 3.05 9.69 18.22; O92 1.96 8.46 18.31; C93 0.97 9.03 18.85; C94 -0.26 8.24 19.17; C95 1.03 10.41 19.22; C96 2.17 11.15 19.03; C97 2.32 12.56 19.47; O98 3.24 10.65 18.45; H99 -1.16 8.82 18.99; H100 -0.24 7.99 20.24; H101 -0.27 7.31 18.60; H102 0.18 10.86 19.71; H103 3.17 12.64 20.15; H104 1.42 12.93 19.95; H105 2.54 13.16 18.58", "the saddle": "O69 -0.04 6.76 14.15; O70 2.01 10.23 14.17; O72 3.95 6.83 14.17; La76 0.00 11.36 15.66; La78 1.96 7.91 15.73; La79 3.94 11.37 15.67; La81 5.89 7.93 15.67; O86 1.96 5.62 16.19; O87 -0.05 9.09 16.16; O90 3.95 9.07 16.34; H91 3.39 9.68 17.85; O92 1.90 8.22 18.26; C93 1.02 8.88 18.83; C94 -0.28 8.24 19.22; C95 1.22 10.25 19.21; C96 2.37 10.97 19.01; C97 2.53 12.36 19.51; O98 3.44 10.56 18.36; H99 -1.12 8.91 19.03; H100 -0.27 8.02 20.29; H101 -0.41 7.30 18.68; H102 0.43 10.75 19.75; H103 3.45 12.43 20.10; H104 1.68 12.68 20.11; H105 2.64 13.02 18.65", "the path's end": "O69 -0.01 6.63 14.11; O70 2.28 10.07 14.21; O72 3.96 6.90 14.25; La76 -0.10 11.41 15.59; La78 1.95 7.90 15.69; La79 3.93 11.36 15.72; La81 5.97 7.89 15.65; O86 1.95 5.65 16.24; O87 -0.08 9.09 15.68; O90 4.05 8.98 16.65; H91 3.68 9.20 17.51; O92 1.61 8.69 18.04; C93 0.68 9.45 18.41; C94 -0.64 8.80 18.80; C95 0.77 10.85 18.55; C96 1.96 11.61 18.46; C97 1.90 13.05 18.90; O98 3.08 11.16 18.09; H99 -1.50 9.40 18.49; H100 -0.69 8.71 19.89; H101 -0.69 7.79 18.38; H102 -0.10 11.36 18.93; H103 1.98 13.10 19.99; H104 0.95 13.52 18.63; H105 2.74 13.61 18.48"}, "run_times": ["search for a molecule's low forms with the learned potential OrbMol-v2 (15 atoms): 105 s on 8 vCPUs (AMD EPYC).", "search for the step's paths with the learned potential PET-MAD and D3(BJ) (105 atoms): 3,199 s on 16 vCPUs (AMD EPYC).", "r²SCAN+rVV10 relaxation, with the learned potential PET-MAD choosing the steps, 11 runs (90 to 105 atoms): 78 to 372 s each on 16 vCPUs (AMD EPYC, Intel Xeon).", "r²SCAN+rVV10 single point, with a search for lower electronic states, 16 runs (90 to 105 atoms): 160 to 678 s each on 16 vCPUs (AMD EPYC, Intel Xeon, Intel Xeon 6975P-C).", "r²SCAN+rVV10 relaxation of a molecule in the DFT code, with the learned potential PET-MAD choosing the steps (15 atoms): 26 s on 8 vCPUs (AMD EPYC).", "r²SCAN+rVV10 single point of a molecule in the DFT code, with a search for lower electronic states, 2 runs (15 atoms): 35 to 48 s each on 8 vCPUs (AMD EPYC).", "r²SCAN+rVV10 search for saddles and their ends in the DFT code, with the learned potential PET-MAD choosing the steps, 2 runs (105 atoms): 767 to 787 s each on 16 vCPUs (AMD EPYC, Intel Xeon).", "rev-vdW-DF2 single point of a molecule in the DFT code, with a search for lower electronic states, 2 runs (15 atoms): 24 to 30 s each on 8 vCPUs (AMD EPYC).", "RPBE single point of a molecule in the DFT code, with a search for lower electronic states, 2 runs (15 atoms): 13 to 18 s each on 8 vCPUs (AMD EPYC).", "HSE06-D3(BJ) single point of a molecule in the DFT code, with a search for lower electronic states (15 atoms): 35 s on 8 vCPUs (AMD EPYC).", "ωB97M-V single point of a molecule in the DFT code, with a search for lower electronic states (15 atoms): 82 s on 8 vCPUs (AMD EPYC).", "rev-vdW-DF2 single point, with a search for lower electronic states, 4 runs (90 to 105 atoms): 117 to 177 s each on 16 vCPUs (AMD EPYC, AMD EPYC 9R45, Intel Xeon, Intel Xeon 6975P-C).", "RPBE single point, with a search for lower electronic states, 4 runs (90 to 105 atoms): 107 to 184 s each on 16 vCPUs (AMD EPYC, Intel Xeon).", "HSE06-D3(BJ) single point, with a search for lower electronic states, 2 runs (90 atoms): 26 to 28 s each on one H100.", "ωB97M-V single point, with a search for lower electronic states, 3 runs (90 to 105 atoms): 89 to 95 s each on one H100.", "rev-vdW-DF2 single points on 2 structures in the DFT code, with a search for lower electronic states (105 atoms): 277 s on 16 vCPUs (AMD EPYC).", "RPBE single points on 2 structures in the DFT code, with a search for lower electronic states (105 atoms): 429 s on 16 vCPUs (AMD EPYC).", "HSE06-D3(BJ) single points on 2 structures in the DFT code, with a search for lower electronic states (105 atoms): 55 s on one H100.", "ωB97M-V single points on 2 structures in the DFT code, with a search for lower electronic states (105 atoms): 186 s on one H100.", "r²SCAN+rVV10 force constants by finite differences in the DFT code, 7 runs (90 to 105 atoms): 1,454 to 3,562 s each on 16 vCPUs (AMD EPYC, AMD EPYC 9755, Intel Xeon).", "r²SCAN+rVV10 force constants by finite differences in the DFT code (15 atoms): 125 s on 8 vCPUs (AMD EPYC).", "rev-vdW-DF2 single points on 3 structures in the DFT code, with a search for lower electronic states (105 atoms): 581 s on 16 vCPUs (AMD EPYC).", "RPBE single points on 3 structures in the DFT code, with a search for lower electronic states (105 atoms): 507 s on 16 vCPUs (Intel Xeon).", "HSE06-D3(BJ) single points on 3 structures in the DFT code, with a search for lower electronic states (105 atoms): 101 s on one H100.", "ωB97M-V single points on 3 structures in the DFT code, with a search for lower electronic states (105 atoms): 254 s on one H100.", "search for low forms with the learned potential PET-MAD and D3(BJ), 4 runs (92 to 105 atoms): 1,068 to 3,362 s each on 16 vCPUs (AMD EPYC, Intel Xeon).", "search for low forms with the learned potential PET-MAD and D3(BJ) (90 atoms): 1,950 s on 32 vCPUs (AMD EPYC).", "HSE06-D3(BJ) single point, with a search for lower electronic states (90 atoms): 36 s on one H200.", "ωB97M-V single point, with a search for lower electronic states (90 atoms): 90 s on one H200.", "HSE06-D3(BJ) single point, with a search for lower electronic states (105 atoms): 1,230 s on 16 vCPUs (AMD EPYC).", "a run of the DFT code that needed more memory (105 atoms): 3,832 s on 16 vCPUs (Intel Xeon).", "r²SCAN+rVV10 relaxation of a molecule in the DFT code, with the learned potential OrbMol-v2 choosing the steps (15 atoms): 28 s on 16 vCPUs (AMD EPYC).", "HSE06-D3(BJ) single point of a molecule in the DFT code, with a search for lower electronic states (15 atoms): 13 s on one H200.", "ωB97M-V single point of a molecule in the DFT code, with a search for lower electronic states (15 atoms): 21 s on one H200."]}